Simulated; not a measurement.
{"formula": "ZnNi2SbO6", "space_group": "R3", "property": "magnetic ground state among collinear orders", "method": {"name": "r²SCAN+U (U = 2.4 eV on Ni)", "program": "dft", "known_error": "On oxides and halides with a U in our tests, it told rightly whether a magnet has a net moment or is an antiferromagnet in 158 of 184, missed measured ordered moments by 0.3 μB on average, and gave an order to 10 of 11 that really have none. Its competing phases and elements may have used one too. Put on one zero, their energies agreed within 0.13 meV per atom in nine of ten, but about one magnetic run in fifty ended in another state."}, "notes": ["The moments are spins alone, and a site's is that within a sphere whose radius is about 0.4 of its atom's shortest bond.", "A label such as Ni1 counts that element's sites, in the structure's order.", "The values with spin–orbit coupling rest on a further run, with no atom moved and the spins started along c. All the others leave it out.", "The polarisation is averaged over about 0.1 eV."], "caution": "Some of these results are doubtful; see the notes after them.", "values": {"magnetic_order": "ferromagnetic", "kind_of_order_is_decided_in_this_method": false, "net_moment_μB_per_formula_unit": 3.0, "magnetisation_T": 0.34, "site_moments_μB": {"Ni1": 1.18, "Ni2": 1.63, "O1": [0.09, -0.02], "O2": [0.07, -0.02]}, "spin_polarisation_at_fermi_level_percent": 100, "whole_band_gap_of_the_insulating_spin_eV": 3.21, "with_spin_orbit": {"sizes_of_spin_moments_μB": {"Ni": {"from": 1.18, "to": 1.63}}, "net_spin_moment_μB_per_formula_unit": 3.0}, "without_it_on_the_same_k_points": {"sizes_of_spin_moments_μB": {"Ni": {"from": 1.18, "to": 1.63}}, "net_spin_moment_μB_per_formula_unit": 3.0}, "list_of_orders": [{"order": "parallel spins", "energy_meV_per_magnetic_atom": 0}, {"order": "spins opposed in 1/6 of the Ni1–Ni2 pairs at 3.68 Å and 1/6 at 3.80 Å", "energy_meV_per_magnetic_atom": 19.0}, {"order": "spins opposed in 1/3 of the Ni1–Ni2 pairs at 3.68 Å and 1/3 at 3.80 Å", "energy_meV_per_magnetic_atom": 38}, {"order": "spins opposed in all of the Ni1–Ni2 pairs at 3.68 Å and none at 3.80 Å", "energy_meV_per_magnetic_atom": 47}]}, "structure": {"cell": {"a": 5.093, "c": 13.876}, "sites": [["Zn", "3a", 0, 0, 0], ["Ni", "3a", 0, 0, 0.2093], ["Ni", "3a", 0, 0, 0.7196], ["Sb", "3a", 0, 0, 0.5176], ["O", "9b", 0.0059, 0.3089, 0.1194], ["O", "9b", 0.0427, 0.6869, 0.2799]], "relaxed_in": "r²SCAN+U (U = 2.4 eV on Ni)", "starting_structure": "a calculated one from the Alexandria database"}, "ground_state": {"method": "r²SCAN+U", "program": "dft", "energy_above_hull_meV_per_atom": 63}, "notes_on_the_results": {"notes": ["By their coarse meshes of k-points, the list's energies can be several meV off.", "The magnetic order is undecided, since the lowest states are too close to rank with confidence. One of them has opposed spins and no net moment, and the values are for another.", "This is the lowest state found from ten collinear starts. The list's distances and energies, per Ni, are from rougher runs with fewer k-points, on the structure to which parallel spins first relaxed. With the two compared states relaxed and with the full k-points, the best other state (spins opposed in 2/3 of the pairs at 3.68 Å and 2/3 at 3.80 Å) lies 1.6 meV per Ni higher. The list leaves out further states, from +53 up.", "Parallel spins gain 7.9 meV per Ni by a distortion that changes the crystal's symmetry, to which an opposed order led, and the comparison allows for that.", "A distortion to a lower symmetry strains the crystal by up to 2.3% and shifts atoms by up to 0.07 Å, which is averaged out in the structure that is given. Before that averaging, Ni1 has 6 O at 1.93 to 2.10 Å; Ni2 has 6 O at 2.00 to 2.15 Å.", "The electrons with a U may settle in several states, and this is the lowest that a search found in this cell.", "It is a half-metal, with its gap in the minority spin.", "The crystal comes out as a metal with its U, which suits insulators: a U favours moments, and an order of charges or orbitals that would open a gap can be missed."]}}